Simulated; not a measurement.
{"formula": "TiCuGe", "space_group": "Pnma", "property": "Raman spectrum", "method": {"name": "harmonic modes at Γ, from force constants by perturbation theory in r²SCAN", "program": "The DFT code, with our own scripts for the modes and their symmetries", "known_error": "In our tests on 8 metals, half of 23 measured Raman lines were met within 2.1%, but three were 13 to 15% off."}, "notes": ["Only a few kinds of bond are examined in naming a mode's motion, so it may also stretch others.", "The lines' areas aren't calculated.", "The k-points can move a metal's low modes far: in our tests a denser mesh raised one by half in one metal, and made a large imaginary one real in another.", "The remaining notes are on the crystal's structure and ground state.", "A real form can lie above another if it is made at high pressure or temperature. DFT can also misrank two forms, as r²SCAN puts rutile above anatase, and hcp Co above bcc."], "caution": "Some of these results are doubtful; see the notes after them.", "structure": {"cell": {"a": 6.263, "b": 3.799, "c": 7.246}, "sites": [["Ti", "4c", 0.0212, 0.25, 0.1847], ["Cu", "4c", 0.1526, 0.25, 0.5672], ["Ge", "4c", 0.2632, 0.25, 0.8832]], "relaxed_in": "r²SCAN", "starting_structure": "a calculated one from the Materials Project"}, "values": {"lines_allowed_by_symmetry": 18, "strongest_line_cm-1": null, "strongest_line_percent_of_area": null, "strongest_line_efficiency_1e-9_per_cm_per_sr": null, "total_efficiency_1e-9_per_cm_per_sr": null, "lines": [{"frequency_cm-1": 77, "symmetry": "Ag", "kinetic_energy_and_motion": "Cu 47%, Ge 40%"}, {"frequency_cm-1": 106, "symmetry": "B1g", "kinetic_energy_and_motion": "Cu 49%, Ge 44%"}, {"frequency_cm-1": 111, "symmetry": "Ag", "kinetic_energy_and_motion": "Ge 55%, Cu 26%, Ti 19%"}, {"frequency_cm-1": 112, "symmetry": "B2g", "kinetic_energy_and_motion": "Cu 67%, Ge 27%"}, {"frequency_cm-1": 120, "symmetry": "B3g", "kinetic_energy_and_motion": "Cu 62%, Ge 37%"}, {"frequency_cm-1": 171, "symmetry": "Ag", "kinetic_energy_and_motion": "Cu 63%, Ti 25%; stretches Cu–Ge"}, {"frequency_cm-1": 177, "symmetry": "B1g", "kinetic_energy_and_motion": "Ti 61%, Cu 31%"}, {"frequency_cm-1": 181, "symmetry": "B2g", "kinetic_energy_and_motion": "Ti 41%, Ge 31%, Cu 28%; stretches Cu–Ge"}, {"frequency_cm-1": 191, "symmetry": "B2g", "kinetic_energy_and_motion": "Cu 63%, Ge 23%; stretches Cu–Ge"}, {"frequency_cm-1": 211, "symmetry": "B2g", "kinetic_energy_and_motion": "Ti 57%, Ge 23%, Cu 20%"}, {"frequency_cm-1": 221, "symmetry": "Ag", "kinetic_energy_and_motion": "Ti 66%, Cu 26%"}, {"frequency_cm-1": 223, "symmetry": "B3g", "kinetic_energy_and_motion": "Ti 88%"}, {"frequency_cm-1": 232, "symmetry": "B2g", "kinetic_energy_and_motion": "Ge 61%, Ti 27%"}, {"frequency_cm-1": 259, "symmetry": "B3g", "kinetic_energy_and_motion": "Ge 57%, Cu 31%; stretches Cu–Ge"}, {"frequency_cm-1": 263, "symmetry": "Ag", "kinetic_energy_and_motion": "Ti 50%, Ge 37%"}, {"frequency_cm-1": 269, "symmetry": "B2g", "kinetic_energy_and_motion": "Ti 55%, Ge 35%"}, {"frequency_cm-1": 274, "symmetry": "Ag", "kinetic_energy_and_motion": "Ge 48%, Ti 27%, Cu 25%; stretches Cu–Ge"}, {"frequency_cm-1": 289, "symmetry": "B1g", "kinetic_energy_and_motion": "Ge 48%, Ti 32%, Cu 20%; stretches Cu–Ge"}], "optical_modes_by_where_symmetry_allows_them": {"Raman": "6Ag + 3B1g + 6B2g + 3B3g", "infrared": "5B1u + 2B2u + 5B3u", "neither Raman nor infrared": "3Au"}}, "ground_state": {"method": "r²SCAN", "program": "dft", "energy_above_hull_meV_per_atom": 22, "magnetic_order": "none"}, "notes_on_the_results": {"notes": ["In r²SCAN the crystal has no gap, so any laser would be in resonance.", "A separate calculation of its harmonic spectrum, by frozen waves, found no imaginary mode at its own wavevectors.", "The remaining notes are on the crystal's structure and ground state.", "The crystal lies 22 meV per atom above another structure of this formula, one built by analogy with a form of HfCuGe, in space group I4/mmm."]}, "run_times": {"this_property": ["r²SCAN DFPT Γ-point phonons with their ground state (12 atoms, 540 k-points): 54 min on 16 vCPUs (Intel Xeon)."]}}